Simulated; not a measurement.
{"formula": "Sr2Mg2In3", "space_group": "Cmcm", "property": "plasma frequency and Fermi velocity", "method": {"name": "r²SCAN", "program": "The DFT code and BoltzTraP2 26.3.1", "known_error": "In our tests on 28 metals, its plasma frequencies missed the measured ones by 13% in the median and were mostly too high, most of all in the magnets Fe and FeSn, at 1.7 and 2.6 times the measured."}, "notes": ["BoltzTraP2 interpolated the bands from 1680 irreducible k-points. The sums over the Fermi surface are at 300 K, without spin–orbit coupling. The plasma frequency is Drude's, unscreened. All electrons are taken to have one mean free path λ, which isn't calculated. Correlations that make electrons heavier are left out."], "values": {"plasma_frequency_eV": 3.13, "rms_fermi_velocity_1e5_m_per_s": 4.42, "resistivity_times_mean_free_path_1e-16_ohm_m2": 24.0, "lowest_plasma_frequency_eV": 2.8, "highest_plasma_frequency_eV": 3.69, "resistivity_times_mean_free_path_along_best_axis_1e-16_ohm_m2": 17.3, "resistivity_times_mean_free_path_along_worst_axis_1e-16_ohm_m2": 31.8}, "structure": {"cell": {"a": 4.843, "b": 21.216, "c": 8.191}, "sites": [["Sr", "4c", 0, 0.0565, 0.25], ["Sr", "4c", 0, 0.8456, 0.25], ["Mg", "8f", 0, 0.3091, 0.5589], ["In", "4c", 0, 0.2254, 0.25], ["In", "8f", 0, 0.4402, 0.0741]], "relaxed_in": "r²SCAN", "starting_structure": "a calculated one from the Alexandria database"}, "ground_state": {"method": "r²SCAN", "program": "dft", "energy_above_hull_meV_per_atom": 29, "magnetic_order": "none"}, "notes_on_the_results": {"notes": ["The plasma frequency is 3.69 eV along a, 2.82 along c and 2.80 along b, with a root mean square of 3.13. On their own k-mesh, these sums have 0.58 states per eV and atom at the Fermi level.", "The resistivity times λ is 17.3 × 10⁻¹⁶ Ω m² along a, 28.0 along c and 31.8 along b, with a harmonic mean of 24.0."]}, "run_times": {"this_property": ["r²SCAN single point with band energies, 9 runs (14 atoms, 135 k-points): from 14 s (bands at 42 k-points) to 90 s (bands at 1,680 k-points) on 16 vCPUs (AMD EPYC), summing to 4.8 min.", "BoltzTraP2, band interpolation and Boltzmann transport, 5 runs (14 atoms, 9 bands): from 2 s (42 irreducible k-points) to 17 s (1,680 irreducible k-points) on 4 vCPUs (AMD EPYC), summing to 34 s.", "Together these used 80 vCPU-minutes."]}}